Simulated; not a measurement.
{"formula": "ZrPd4Zn2Ga", "space_group": "P4/mmm", "property": "optical response and colour of a metal", "method": {"name": "r²SCAN", "program": "dft", "known_error": "In our tests on 21 metals, its reflectance near 633 nm missed the measured one by 4 percentage points in the median, but by 19 to 28 in copper, TiN and AuAl₂, and in an earlier test by 38 in VN."}, "notes": ["The spectrum is that of independent particles, without local fields or spin–orbit coupling. The free electrons' damping isn't calculated, but taken as 0.1 eV. The transitions between bands are smeared by 0.1 eV, and their lifetimes, which would smooth peaks and dips, are left out.", "A reflectance is a flat surface's at normal incidence, and the colour is that of its mirror reflection in daylight. They and ε are means over polarisations. The film is free-standing and has that mean ε, and the sunlight is AM1.5G. The sphere is far smaller than the wavelength, and a value for a range is a mean over photon energy. The dip is the lowest clear local minimum from 390 to 750 nm, and its place is only rough.", "The lowest plasmon is taken as the first energy at which ε₁ rises through zero with an ε₂ under 2, or under 5 if that zero is sharp. The strongest peak of energy loss can lie far higher. Over 8 eV ε₁ often grazes zero, so the plasmon can be many eV wide, and another zero could have counted. Its energy hasn't been tested against measurement."], "values": {"unscreened_plasma_energy_of_free_electrons_eV": 5.3, "least_unscreened_plasma_energy_over_polarisations_eV": 4.18, "polarisation_of_plasmon_and_onset": "across c", "lowest_plasmon_eV": 12.87, "interband_onset_eV": null, "reflectance_percent": {"450 nm": 48, "550 nm": 44, "633 nm": 41, "650 nm": 41}, "permittivity_at_633_nm": {"ε1": 2.8, "ε2": 12}, "dip_in_reflectance": {"wavelength_nm": 630, "reflectance_percent": 41}, "interband_ε2": {"0.5 eV": 38, "0.75 eV": 32, "1 eV": 23, "1.25 eV": 25, "1.5 eV": 15, "2 eV": 12, "3 eV": 15, "5 eV": 8.1}, "colour_CIELAB": {"L*": 72, "a*": -3, "b*": -4, "C*": 5}, "sunlight_absorbed_by_an_opaque_piece_percent": 43, "daylight_through_a_10_nm_film_percent": 30, "width_of_hyperbolic_range_eV": 0.0, "absorption_of_a_small_sphere_in_water_um2_per_um3": {"400 to 700 nm": 15, "700 to 1350 nm": 7.8}, "mean_interband_ε2_from_800_to_2500_nm": 27}, "structure": {"cell": {"a": 4.487, "c": 6.062}, "sites": [["Zr", "1a", 0, 0, 0], ["Pd", "4i", 0, 0.5, 0.2653], ["Zn", "1b", 0, 0, 0.5], ["Zn", "1c", 0.5, 0.5, 0], ["Ga", "1d", 0.5, 0.5, 0.5]], "relaxed_in": "r²SCAN", "starting_structure": "a calculated one from the Open Quantum Materials Database"}, "ground_state": {"method": "r²SCAN", "program": "dft", "energy_above_hull_meV_per_atom": 86, "magnetic_order": "none"}, "notes_on_the_results": {"notes": ["The free electrons' plasma energy is 5.30 eV (5.8 across c and 4.2 along c). The plasmon is given for light polarised across c, where the crystal conducts best. That polarisation's ε₁ first rises through zero at 1.82 eV, but with an ε₂ of 8.8 that is too damped to count as a plasmon. The lowest zero that is sharp, or has little loss, is the plasmon at 12.87 eV.", "Up to 8 eV, the mean ε₂ of the transitions between bands has a local peak of 16 at 2.5 eV. For light polarised across c, the ε₂ of the transitions between bands is already over 1 at 0.3 eV, the lowest energy that is looked at, so no onset is given. A clear window, in which it stays under 1 just above the plasmon, is looked for only where the plasmon lies under 5 eV.", "At 633 nm, by axis, ε is 3.0 + 9.4i across c and 2.6 + 18i along c. Depending on the polarisation, it reflects 36% across c and 50% along c, a contrast of 13 points by the unrounded values.", "Between 0.5 and 5 eV, a small sphere of it in water absorbs with its most prominent peak at 1.76 eV, where its cross-section for each volume is 18 μm² per μm³ and ε is −1.7 + 9.0i. By 5 eV that cross-section has risen further, to 60. The sphere's plasmon needs ε₁ near −3.5 and a small ε₂.", "From 2.23 eV to 3.64 eV, ε₁ is negative for one polarisation and positive for another, and that is the widest of several such stretches. But to count as hyperbolic it has to be larger in size than ε₂ in both, and no such range is 0.05 eV wide. Within that stretch it comes nearest at 2.96 eV, where ε is 4.3 + 17i across c and −3.3 + 13i along c."]}, "run_times": {"this_property": ["r²SCAN single point with independent-particle optics (8 atoms, 490 k-points, 245-point k-mesh for the optics, 126 bands, k·p interpolation between the k-points): 67 s on 4 vCPUs (AMD EPYC)."]}}